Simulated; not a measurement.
{"property": "core-level binding energies and their shifts (XPS)", "surface": "hydroxylated wurtzite ZnO(0001), with 5.6 bridging OH per nm²", "species": "Si2Cl6 (hexachlorodisilane), after a reaction on the surface. It is split into Cl5Si2 (bonded to the surface's O) and Cl (bonded to the surface's Zn). Within the adsorbate 1 Si–Cl bond opened. Within the slab 5 Zn–O and 1 O–H bonds opened and 1 O–H bond formed.", "structure_from": "r²SCAN+rVV10 in our DFT code relaxed it, after a search with a learned potential. That search was for the whole adsorbate and met this product on the way, so other products may lie lower, and the barrier to it wasn't calculated. In that functional it lies at -3.77 eV from the clean slab and the free adsorbate.", "series": ["Core levels of the products of the adsorption of Si2Cl6 on hydroxylated (0001) faces of semiconductors, changing the compound", "Core levels of the products of the adsorption of Si2Cl6 on hydroxylated crystalline oxides, changing the oxide"], "slab": "The slab was cut from the bulk crystal, with 4 bilayers, of which the lowest 2 are held. It has one OH for every two top Zn, at places that were sought with the learned potential PET-MAD and ranked in r²SCAN+rVV10. Its back has H on half of the O, which fills its bands. Here its cell has 12 H, 54 O, 48 Zn, 2 Si and 6 Cl in all, on 1.08 nm², which makes 0.92 of the added species per nm². The slab is undoped, so the field of the crystal's spontaneous polarisation isn't screened by carriers.", "definition": "A binding energy is the energy that takes one electron out of that atom's core shell, with the other electrons relaxed and the nuclei held, as in the main line of an X-ray photoelectron spectrum (XPS). It counts from the clean face's vacuum level, with the substrate's own lines held where they are on the clean face, as spectra are aligned in practice. A measured spectrum counts from the sample's Fermi level, and so lies several eV lower, so it's the distances between the lines here, the substrate's included, that compare with one. A shift is this line less the other, so that a positive one is a higher binding energy. Its initial-state part is the change in the depth of the shell's Kohn–Sham level without a hole, and its final-state part is the rest, which is negative where the hole is better screened. Satellites, multiplets and vibrations are left out.", "method": "Plane-wave PAW DFT in VASP 6.6.1, in r²SCAN, HSE06 and PBEsol, all on that one structure, with a cutoff of 450 eV, real-space projectors, Gaussian smearing of 0.05 eV, the Γ point, and the Coulomb kernel cut off across the vacuum. The PAW files are H, O, Zn, Si_GW and Cl_GW. Each energy is the difference of two self-consistent total energies, with and without the hole (ΔSCF). The hole is spherical and has no spin, and the rest of the core is frozen. The runs have no spin. The electron leaves the slab. Our own classical correction turns the thin slab, with a hole in every cell, into a thick solid with one hole. It treats the hole as a charge in a layered dielectric (after Komsa and Pasquarello, Phys. Rev. Lett. 110, 095505, 2013), whose permittivity is the slab's own answer to a field in r²SCAN. With a hole the bands' fillings are held, with few or no empty bands, so VASP's warnings of too few bands and of their order are expected. The energy is minimised until a step gains under 3 meV, or for at most 16 steps (twice, if those still gain over 30), in PBEsol from the ground state's orbitals, and then in each other functional from the last one's. That aims at the state which grows out of the ground state, though where the hole pulls an empty level down, electrons can drift into it. Charges are Bader's, from critic2, and count the hole's own. They're only a rough guide to a shift, since a hole makes its atom's basin swell, and the border between two atoms of one element moves easily. So a species' gain of Bader electrons overstates what the hole draws from the slab, most of all where its atom is bonded to the surface. A bond here is a distance within about 0.4 Å of the sum of two covalent radii.", "scale": "The calculation gives only differences, so each functional is made to match one measured line of each element, which no shift depends on: Si 2p3/2 at 107.1 eV in SiH4 gas (our estimate from the 107.3 eV that Ozaki et al., 2016 give for Si 2p, which we take for the doublet's centre); Cl 2p3/2 at 207.39 eV in HCl gas (as given by Beach, 1985); Zn 2p3/2 at 1021.8 eV from the Fermi level in zinc (as given by the X-Ray Data Booklet), with HSE06 made to match r²SCAN on ZnMe2 gas instead; O 1s at 539.9 eV in H2O gas (as given by Ozaki et al., 2016). ", "known_errors": "Our lab check was on OH, water and small molecules on oxides, half of them on TiO₂. r²SCAN missed 14 measured shifts between two lines of one element in one sample by 0.30 eV on average, or 11% of their mean size (HSE06 by 0.31 eV and PBEsol by 0.29 eV), and by 1.1 at most, and had the right sign in 14 of the 14 of 0.2 eV or more. It missed 4 distances between lines of unlike elements by 0.34 eV on average, or 0.16% (HSE06 by 0.26 eV and PBEsol by 0.53 eV), and by 0.5 at most. That met our own marks. It had no case like this one, with such a species on this sort of substrate, so these values' errors may be larger. The scale of Zn is set in a metallic crystal, and carries over to other materials less well. On such scales r²SCAN's binding energies of gases were off from measurements by -0.1 to +0.1 eV for Sn, -1.2 to -0.3 eV for Ti, -1.1 to -0.3 eV for Cr, +0.3 to +0.4 eV for Fe and +0.2 to +0.9 eV for Co (at most 0.3%), and no other element was tested. A distance between such a line and another element's has that error too, and shifts between like compounds should be surer. On the molecules by which we chose the PAW files, r²SCAN's shifts differed on average from those of all-electron PySCF, whose whole core relaxes, by 0.18 eV for Si (7%; 6 molecules; 0.11 eV in the final-state part alone), 0.09 eV for Cl (3%; 7 molecules; 0.03 eV in the final-state part alone), 0.14 eV for Zn (6%; 3 molecules; 0.29 eV in the final-state part alone) and 0.03 eV for O (2%; 8 molecules; 0.05 eV in the final-state part alone). In tests on a few insulators and semiconductors, a line moved by 0.03 eV on average and 0.16 at most with the holes twice as far apart, at the same coverage (21 holes, in PBEsol); by 0.03 eV on average and 0.10 at most with a thicker slab (9 holes, in PBEsol); by 0.01 eV on average and 0.08 at most with a finer k-mesh (15 holes, in PBEsol); by 0.03 eV on average and 0.13 at most with a cutoff of 600 eV and exact projectors (9 holes, in r²SCAN). Between our thin slabs of one compound, the distance of the substrate's own lines from each other varies by up to about 0.4 eV (0.7 in SrTiO₃). No shift of a surface species from a free molecule was checked against measurements, and such a one also has the error of the face's vacuum level. The lines are for this coverage, and include the field of the species in the other cells. In three PBEsol tests outside metals, a quarter of the coverage moved a line by 0.14 to 0.37 eV, or 14 to 27% of the species' change to the vacuum level. A line also depends on its structure: bonds 0.02 Å shorter moved one molecule's Hf 4f by 0.22 eV.", "not_calculated": "The lines of 1 further sort of atom in or beside the species.", "substrate": {"about": "Its own lines are of a hole on one atom near the clean slab's middle, which is only 5 Å under its outermost atoms, moved by their initial-state shifts to the mean of that element's atoms there.", "doubt": "This polar slab has a field of its own, which tilted the inner levels by about 0.14 eV a bilayer in a PBEsol test of one ending. That lowers the top's lines against the substrate's own by roughly 0.2 eV, which isn't taken out, and can be most of a shift.", "binding_energy_eV": {"Zn 2p3/2": {"r²SCAN": 1024.07, "HSE06": 1024.06, "PBEsol": 1024.09}, "O 1s": {"r²SCAN": 533.28, "HSE06": 533.11, "PBEsol": 533.52}}, "standard_deviation_of_those_atoms'_levels_in_r²SCAN_eV": {"Zn": 0.13, "O": 0.07}, "electronic_permittivity_in_the_slab's_middle_in_r²SCAN": 4.5, "change_of_the_vacuum_level_from_the_clean_face's_in_r²SCAN_eV": 1.65}, "lines": [{"line": "Si 2p3/2", "atom": "Si1", "which_is": "Si in Cl5Si2, bonded to 2 Cl and Si, and to O of the surface", "atoms_like_it_with_itself": 1, "bond_lengths_ang": {"Cl": [2.05, 2.08], "Si": [2.34], "surface O": [1.57]}, "height_over_the_clean_face's_outermost_heavy_atom_ang": 2.0, "binding_energy_eV": {"r²SCAN": 105.69, "HSE06": 105.79, "PBEsol": 105.55}, "shifts": [{"from": "free Si2Cl6's Si bonded to 3 Cl and Si", "eV": {"r²SCAN": -3.5, "HSE06": -3.51, "PBEsol": -3.5}, "initial-state_part_in_r²SCAN_eV": -2.57, "final-state_part_in_r²SCAN_eV": -0.93}], "in_r²SCAN": {"bader_charge_without_and_with_the_hole_e": [2.56, 1.68], "species'_gain_of_bader_electrons_with_the_hole": 0.32, "correction_for_the_hole's_images_already_included_eV": 3.47}}, {"line": "Cl 2p3/2", "atom": "Cl2", "which_is": "Cl, bonded to Zn of the surface", "atoms_like_it_with_itself": 1, "bond_lengths_ang": {"surface Zn": [2.4]}, "height_over_the_clean_face's_outermost_heavy_atom_ang": 0.6, "binding_energy_eV": {"r²SCAN": 201.51, "HSE06": 201.45, "PBEsol": 201.56}, "shifts": [{"from": "free Si2Cl6's Cl bonded to Si", "eV": {"r²SCAN": -4.94, "HSE06": -5.01, "PBEsol": -4.86}, "initial-state_part_in_r²SCAN_eV": -3.32, "final-state_part_in_r²SCAN_eV": -1.62}], "in_r²SCAN": {"bader_charge_without_and_with_the_hole_e": [-0.68, 0.01], "species'_gain_of_bader_electrons_with_the_hole": 0.25, "correction_for_the_hole's_images_already_included_eV": 3.16}}, {"line": "Si 2p3/2", "atom": "Si3", "which_is": "Si in Cl5Si2, bonded to 3 Cl and Si", "atoms_like_it_with_itself": 1, "bond_lengths_ang": {"Cl": [2.04, 2.04, 2.08], "Si": [2.34]}, "height_over_the_clean_face's_outermost_heavy_atom_ang": 2.8, "binding_energy_eV": {"r²SCAN": 106.51, "HSE06": 106.64, "PBEsol": 106.34}, "shifts": [{"from": "free Si2Cl6's Si bonded to 3 Cl and Si", "eV": {"r²SCAN": -2.67, "HSE06": -2.66, "PBEsol": -2.71}, "initial-state_part_in_r²SCAN_eV": -1.64, "final-state_part_in_r²SCAN_eV": -1.03}], "in_r²SCAN": {"bader_charge_without_and_with_the_hole_e": [1.88, 1.32], "species'_gain_of_bader_electrons_with_the_hole": 0.18, "correction_for_the_hole's_images_already_included_eV": 3.54}}, {"line": "Cl 2p3/2", "atom": "Cl4", "which_is": "Cl in Cl5Si2, bonded to Si", "atoms_like_it_with_itself": 5, "bond_lengths_ang": {"Si": [2.04]}, "height_over_the_clean_face's_outermost_heavy_atom_ang": 4.5, "binding_energy_eV": {"r²SCAN": 203.9, "HSE06": 203.91, "PBEsol": 203.83}, "shifts": [{"from": "free Si2Cl6's Cl bonded to Si", "eV": {"r²SCAN": -2.55, "HSE06": -2.55, "PBEsol": -2.59}, "initial-state_part_in_r²SCAN_eV": -1.64, "final-state_part_in_r²SCAN_eV": -0.91}], "in_r²SCAN": {"bader_charge_without_and_with_the_hole_e": [-0.73, 0.03], "species'_gain_of_bader_electrons_with_the_hole": 0.16, "range_of_the_like_atoms'_initial-state_shifts_from_this_one_eV": [-0.34, 0.28], "correction_for_the_hole's_images_already_included_eV": 3.72}}, {"line": "Zn 2p3/2", "atom": "Zn5", "which_is": "surface Zn bonded to 3 O, and to Cl of the species", "atoms_like_it_with_itself": 1, "bond_lengths_ang": {"O": [1.95, 1.95, 1.95], "species Cl": [2.4]}, "height_over_the_clean_face's_outermost_heavy_atom_ang": -1.3, "binding_energy_eV": {"r²SCAN": 1024.42, "HSE06": 1024.45, "PBEsol": 1024.38}, "shifts": [{"from": "the substrate's own line", "eV": {"r²SCAN": 0.35, "HSE06": 0.39, "PBEsol": 0.29}, "initial-state_part_in_r²SCAN_eV": 0.26, "final-state_part_in_r²SCAN_eV": 0.09}], "in_r²SCAN": {"bader_charge_without_and_with_the_hole_e": [1.25, 1.83], "correction_for_the_hole's_images_already_included_eV": 3.04}}, {"line": "O 1s", "atom": "O6", "which_is": "surface O bonded to Zn, and to Si of the species", "atoms_like_it_with_itself": 1, "bond_lengths_ang": {"Zn": [1.98], "species Si": [1.57]}, "hydrogen_bonds": ["accepted from O, 1.77 Å from the H"], "height_over_the_clean_face's_outermost_heavy_atom_ang": 0.7, "binding_energy_eV": {"r²SCAN": 534.18, "HSE06": 534.11, "PBEsol": 534.27}, "shifts": [{"from": "the substrate's own line", "eV": {"r²SCAN": 0.9, "HSE06": 0.99, "PBEsol": 0.75}, "initial-state_part_in_r²SCAN_eV": 0.16, "final-state_part_in_r²SCAN_eV": 0.74}], "in_r²SCAN": {"bader_charge_without_and_with_the_hole_e": [-1.5, -0.88], "correction_for_the_hole's_images_already_included_eV": 3.33}}, {"line": "O 1s", "atom": "O7", "which_is": "surface O bonded to 2 H and Zn", "atoms_like_it_with_itself": 1, "bond_lengths_ang": {"H": [0.98, 1.0], "Zn": [2.04]}, "hydrogen_bonds": ["donated to O, 1.77 Å from the H", "donated to O, 1.70 Å from the H"], "height_over_the_clean_face's_outermost_heavy_atom_ang": 0.6, "binding_energy_eV": {"r²SCAN": 535.98, "HSE06": 535.96, "PBEsol": 535.9}, "shifts": [{"from": "the substrate's own line", "eV": {"r²SCAN": 2.71, "HSE06": 2.84, "PBEsol": 2.38}, "initial-state_part_in_r²SCAN_eV": 0.95, "final-state_part_in_r²SCAN_eV": 1.76}], "in_r²SCAN": {"bader_charge_without_and_with_the_hole_e": [-1.34, -0.89], "correction_for_the_hole's_images_already_included_eV": 3.2}}, {"line": "Zn 2p3/2", "atom": "Zn8", "which_is": "surface Zn bonded to 4 O", "atoms_like_it_with_itself": 4, "bond_lengths_ang": {"O": [1.97, 1.98, 1.99, 1.99]}, "height_over_the_clean_face's_outermost_heavy_atom_ang": -1.2, "binding_energy_eV": {"r²SCAN": 1024.45, "HSE06": 1024.5, "PBEsol": 1024.41}, "shifts": [{"from": "the substrate's own line", "eV": {"r²SCAN": 0.38, "HSE06": 0.44, "PBEsol": 0.32}, "initial-state_part_in_r²SCAN_eV": 0.22, "final-state_part_in_r²SCAN_eV": 0.16}], "in_r²SCAN": {"bader_charge_without_and_with_the_hole_e": [1.3, 1.89], "range_of_the_like_atoms'_initial-state_shifts_from_this_one_eV": [-0.12, 0.11], "correction_for_the_hole's_images_already_included_eV": 3.08}}], "agreement_of_the_functionals": {"shifts_whose_sign_they_agree_on": 8, "shifts_whose_sign_they_disagree_on": 0, "their_mean_span": "0.15 eV, or 7% of the shifts' mean size"}, "clean_face's_top_atoms'_binding_energies_in_r²SCAN_eV": ["O bonded to H and 3 Zn, 0.0 Å deep: 534.63", "Zn bonded to 5 O, 1.1 Å deep: 1024.53", "Zn bonded to 4 O, 1.4 Å deep: 1024.38", "O bonded to 4 Zn, 1.7 Å deep: 533.29", "O bonded to 4 Zn, 2.1 Å deep: 533.06"], "structure": {"about": "In Å, with z along the outward normal. The atoms with lines are numbered, and the rest of the species and the slab's nearest atoms follow.", "cell_ang": [[11.174, 0.0, 0.0], [-5.587, 9.677, 0.0], [0.0, 0.0, 26.0]], "atoms": ["Si1 0.00 0.00 0.00", "Cl2 -3.90 2.62 -1.42", "Si3 0.46 2.15 0.77", "Cl4 1.63 2.10 2.44", "Zn5 -3.16 1.40 -3.36", "O6 -0.84 -0.12 -1.32", "O7 -2.82 -2.00 -1.43", "Zn8 -0.32 -0.20 -3.23", "Cl 1.54 3.17 -0.68", "Cl -1.21 3.25 1.18", "Cl 1.91 -0.76 -0.28", "Cl -0.84 -1.01 1.57", "H -2.15 -1.31 -1.22", "H -2.36 -2.88 -1.36", "O -5.01 1.19 -3.96", "O -2.18 -0.18 -3.91", "O -2.12 2.89 -4.05", "O 0.60 -1.90 -3.70", "O 0.66 1.47 -3.71", "Zn -3.17 -1.80 -3.43", "H -1.34 4.41 -1.10", "H 4.14 -1.92 -1.08", "Zn -5.88 2.79 -3.17", "O -1.63 -4.34 -1.83", "Zn -3.01 4.45 -3.22", "O -2.15 -3.30 -4.12", "O 4.20 -1.91 -2.04", "Zn -4.98 1.33 -5.88", "Zn 0.64 1.40 -5.75", "Zn 0.63 -1.87 -5.75", "Zn -2.18 -0.22 -5.90", "H -1.33 -4.92 -1.13", "O -4.94 4.49 -3.78", "H -7.01 1.35 -1.08", "O -0.27 -0.23 -6.43", "Zn -0.32 3.16 -3.29"]}, "run_times": ["the ground state of a slab in VASP, in PBEsol and then r²SCAN and then HSE06, with its answer to a field (122 atoms): 1,844 s on 16 vCPUs (Intel Xeon).", "a core hole of a slab in VASP, in PBEsol and then r²SCAN and then HSE06, 8 runs (122 atoms): 1,465 to 2,156 s each on 16 vCPUs (AMD EPYC, Intel Xeon)."]}